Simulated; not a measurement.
{"formula": "In5SnBi", "space_group": "P4/mmm", "property": "plasma frequency and Fermi velocity", "method": {"name": "r²SCAN", "program": "The DFT code and BoltzTraP2 26.3.1", "known_error": "In our tests on 28 metals, its plasma frequencies missed the measured ones by 13% in the median and were mostly too high, most of all in the magnets Fe and FeSn, at 1.7 and 2.6 times the measured."}, "notes": ["BoltzTraP2 interpolated the bands from 4389 irreducible k-points. The sums over the Fermi surface are at 300 K, without spin–orbit coupling. The plasma frequency is Drude's, unscreened. All electrons are taken to have one mean free path λ, which isn't calculated. Correlations that make electrons heavier are left out.", "The remaining notes are on the crystal's structure and ground state.", "r²SCAN puts grey tin, the reference for Sn, about 0.1 eV per atom too far below white tin, the metal (against the real difference in Mehl et al., arXiv:2010.07168). So a metal's formation energy can be about 0.1 eV too high for each Sn atom, as our fit to measured intermetallics also finds, with a wide scatter. That changes its energy above the hull only where elemental Sn is a competing phase."], "values": {"plasma_frequency_eV": 7.19, "rms_fermi_velocity_1e5_m_per_s": 11.5, "resistivity_times_mean_free_path_1e-16_ohm_m2": 11.5, "lowest_plasma_frequency_eV": 7.06, "highest_plasma_frequency_eV": 7.44, "resistivity_times_mean_free_path_along_best_axis_1e-16_ohm_m2": 10.9, "resistivity_times_mean_free_path_along_worst_axis_1e-16_ohm_m2": 11.8}, "structure": {"cell": {"a": 4.5, "c": 9.942}, "sites": [["In", "1a", 0, 0, 0], ["In", "4i", 0, 0.5, 0.2644], ["Sn", "1c", 0.5, 0.5, 0], ["Bi", "1d", 0.5, 0.5, 0.5]], "relaxed_in": "r²SCAN", "starting_structure": "a calculated one from the Alexandria database"}, "ground_state": {"method": "r²SCAN", "program": "dft", "energy_above_hull_meV_per_atom": 99, "magnetic_order": "none"}, "notes_on_the_results": {"notes": ["The plasma frequency is 7.06 eV in the ab plane and 7.44 along c, with a root mean square of 7.19. On their own k-mesh, these sums have 0.43 states per eV and atom at the Fermi level.", "The resistivity times λ is 11.8 × 10⁻¹⁶ Ω m² in the ab plane and 10.9 along c, with a harmonic mean of 11.5."]}, "run_times": {"this_property": ["r²SCAN single point with band energies, 2 runs (7 atoms, 216 k-points): 13 s (bands at 50 k-points) and 20 s (bands at 115 k-points) on 4 vCPUs (AMD EPYC).", "r²SCAN single point with band energies, 10 runs (7 atoms, 216 k-points): from 9 s (bands at 252 k-points) to 40 s (bands at 2,194 k-points) on 16 vCPUs (AMD EPYC), summing to 3.1 min.", "BoltzTraP2, band interpolation and Boltzmann transport, 5 runs (7 atoms): from 19 s (5 bands, 50 irreducible k-points) to 47 s (7 bands, 1,672 irreducible k-points) on 4 vCPUs (Intel Xeon), summing to 2.6 min.", "BoltzTraP2, band interpolation and Boltzmann transport (7 atoms, 7 bands, 4,389 irreducible k-points): 3.3 min on 32 vCPUs (AMD EPYC).", "Together these used 2.8 vCPU-hours."]}}